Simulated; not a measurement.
{"formula": "AgHg2BS4", "space_group": "Pmn2_1", "property": "point defect", "of": {"defect": "Be on B's site"}, "method": {"name": "r²SCAN supercell at one k-point, searched from several starting structures in PBEsol, corrected for its size, and set against HSE06's band edges", "program": "VASP 6.6.1, with our DFT code for the band edges and the permittivity, and pydefect 0.10.1 for the correction", "known_error": "Twenty-four acceptors' levels were 0.26 eV from measured ones on average, and mostly too deep; formation energies were 0.5 eV off for Schottky and Frenkel pairs, nearly all in halides, and a like calculation of neutral oxygen vacancies was 0.8 eV off."}, "notes": ["Charges from +3 to −1 were calculated, in a supercell of 64 atoms whose images lie 12.1 Å apart. There, at one mean-value k-point, away from Γ, VASP relaxed 15 defect structures with PBEsol, and then, with r²SCAN, the best at each charge that the defect held. A relaxation stops, often at its first step in the second functional, once it is predicted to gain under 4 meV more in the first or 8 meV in the second, and that gain is counted. One that runs out of steps may have up to 50 meV left. The size correction (after Kumagai and Oba) uses a static permittivity of 14 to 23 by axis.", "The remaining notes are on the crystal's structure and ground state.", "r²SCAN puts Cu's and Ag's filled d levels too high, so such a compound's gap is typically 0.6 to 1.1 eV too narrow, and can close."], "values": {"host_band_gap_eV": 1.64, "stable_charges": [1, -1], "transition_levels": [{"charges": "+1/-1", "above_valence_band_eV": 0.4, "below_conduction_band_eV": 1.24}], "formation_energy_with_fermi_level_at_valence_band_top_eV": {"+3": 1.38, "+2": 0.91, "+1": 0.6, "-1": 1.39}, "formation_energy_with_fermi_level_in_mid_gap_eV": 0.57, "growth_for_these_energies": {"favours_the_defect": "most", "chemical_potentials_from_elements_at_0_K_eV": {"Be": -2.26, "B": -1.01}, "in_equilibrium_with": ["the phases into which the crystal would decompose, in its place", "solid AgBS₂ (structure by analogy)", "solid BS₂", "solid BeS from the Materials Project", "solid Ag₃BS₃ (structure by analogy)"]}}, "structure": {"cell": {"a": 7.796, "b": 6.621, "c": 6.456}, "sites": [["Ag", "2a", 0, 0.148, 0], ["Hg", "4b", 0.2432, 0.2992, 0.4694], ["B", "2a", 0, 0.8108, 0.4944], ["S", "2a", 0, 0.0816, 0.6084], ["S", "2a", 0, 0.8099, 0.1947], ["S", "4b", 0.2088, 0.6784, 0.5848]], "relaxed_in": "r²SCAN", "starting_structure": "a calculated one from the Alexandria database"}, "ground_state": {"method": "r²SCAN", "program": "our DFT code", "energy_above_hull_meV_per_atom": 29, "magnetic_order": "none"}, "notes_on_the_results": {"notes": ["Aligned by the mean electrostatic potential, HSE06's valence-band top lies 0.43 eV below r²SCAN's, and its conduction-band bottom 0.23 eV above r²SCAN's, whose gap is 0.98 eV with the supercell's settings. These values leave out spin–orbit coupling, which narrows the ground state's gap by 0.02 eV. Unless it is said below, a deep level stays put while those edges move, so its depth changes by that edge's shift.", "The level (+1/−1) takes more than one electron at once (negative U), and there the charge 0 lies 0.37 eV higher by a hydrogen-like estimate.", "At a charge of −1, it has 4 S at 2.09 Å, where B had 4 S at 1.94 Å. At a charge of +1, it has 4 S at 2.00 to 2.13 Å, where B had 4 S at 1.94 Å, and lies 0.3 Å off the site, and 2 S atoms have moved 0.6 to 0.7 Å off their sites, and two S have formed a bond of 2.10 Å.", "These energies put the crystal 29 meV per atom above its competing phases of other formulas, which is within the functional's error, so it is taken as level with them, which narrows the chemical potentials' range or fixes them.", "With the Fermi level less than 0.25 eV below the conduction-band bottom its energy is below zero, so it would form until it had pushed the Fermi level back.", "At a charge of +3 and +2, where it isn't stable, the last carriers may be the band's own, which only so small a cell holds near the defect. This Be has no valence electron left to give once the defect's charge is −1, so at +1 the further holes are on the host's atoms. Only the nearest neighbours are listed, so longer bonds may be left out."]}, "run_times": {"this_property": ["Our DFT code, r²SCAN single point (16 atoms, 36 k-points): 16 s on 4 vCPUs (Intel Xeon 6975P-C).", "Our DFT code, HSE06 single point with band energies (16 atoms, 54 k-points, bands at 2 k-points): 3.2 min on 16 vCPUs (AMD EPYC).", "Our DFT code, r²SCAN single point with band energies (16 atoms, 64 k-points, bands at 4 k-points): 21 s on 4 vCPUs (AMD EPYC).", "Our DFT code, r²SCAN DFPT Γ-point phonons, permittivity and Born charges with their ground state (16 atoms, 72 k-points, 294-point k-mesh for the density and further k-points of its own for the field's response): 2.9 min on 16 vCPUs (AMD EPYC).", "Our DFT code, r²SCAN DFPT Γ-point phonons with their ground state (16 atoms, 256 k-points): 3.3 min on 16 vCPUs (AMD EPYC).", "pydefect, finite-size charge corrections, 16 runs: 2 to 3 s each on 4 vCPUs (AMD EPYC), summing to 47 s.", "Its runs, timed or not, include those on the perfect crystal, and any on an element, but not those behind its hull of competing phases."]}}